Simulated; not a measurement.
{"title": "Infrared bands before and after a step. Next cycle's ligand exchange, on α-cristobalite SiO₂(101) with 4.9 single silanols per nm²: first BCl₃ binds at O–H and loses Cl as HCl; then H₂O replaces the grafted group's Cl with OH, releasing HCl (twice); and in this step Hf(NMe₂)₄ binds at the grafted group's O–H and loses NMe₂ as HNMe₂", "sort": "next cycle's ligand exchange", "process": "Steps of this sort occur in a precursor's half-cycle of atomic layer deposition. These molecules and this surface are one of many combinations that were calculated for comparison, and need not be a working process.", "equation": "B–O–H* + Hf(NMe₂)₄ → B–O–Hf(NMe₂)₃* + HNMe₂", "notation": "A star marks what is bound to the surface. The atoms before a grafted atom count the surface's hydrogens that its ligands have taken, and it may be bonded to more. NMe₂ is dimethylamido.", "surface": "α-cristobalite SiO₂(101) with 4.9 single silanols per nm², carrying the product of O–H* + BCl₃ → O–BCl₂* + HCl, and then of O–BCl₂* + H₂O → O–BCl(OH)* + HCl, and then of O–BCl(OH)* + H₂O → O–B(OH)₂* + HCl. Its B atom is bonded to one O of the face's own", "molecules": ["BCl₃, boron trichloride", "H₂O, water", "Hf(NMe₂)₄, tetrakis(dimethylamido)hafnium (TDMAH)", "HNMe₂, dimethylamine"], "series": [{"series": "on α-cristobalite SiO₂(101) with 4.9 single silanols per nm²: first BCl₃ binds at O–H and loses Cl as HCl; then H₂O replaces the grafted group's Cl with OH, releasing HCl (twice); and in this step M(NMe₂)₄ binds at the grafted group's O–H and loses NMe₂ as HNMe₂", "what_changes": "the central atom M", "here": "Hf"}, {"series": "on α-cristobalite SiO₂(101) with 4.9 single silanols per nm²: first BCl₃ binds at O–H and loses Cl as HCl; then H₂O replaces the grafted group's Cl with OH, releasing HCl (twice); and in this step HfL₄ binds at the grafted group's O–H and loses L as HL", "what_changes": "the ligand L", "here": "NMe₂"}, {"series": "on α-cristobalite SiO₂(101) with 4.9 single silanols per nm², at a grafted M–OH: Hf(NMe₂)₄ binds at O–H and loses NMe₂ as HNMe₂", "what_changes": "the hydroxide or amide that is grafted beneath", "here": "B(OH)₂"}], "method": {"structures": "The slab was cut from the bulk crystal, with two sheets of tetrahedra. Its lowest layers are held at the bulk's places, and their cut bonds are capped with H. Its top was annealed with the learned potential PET-MAD-S 1.6, and r²SCAN+rVV10 then chose among several forms. The cell has r²SCAN+rVV10's own lattice constants. A learned potential (or in a few steps a rule) proposed the step's product, and r²SCAN+rVV10 in our DFT code relaxed it and the surface before the step. Lower forms may exist. The periodic cell is 12.86 by 12.86 Å at 99°, with about 10 Å of vacuum along z. For this record each method relaxed all but the 40 held atoms again, in that same cell, by our quasi-Newton optimiser on VASP's forces, to 0.015 eV/Å unless a doubt says otherwise.", "dft": "Plane-wave PAW DFT in VASP 6.6.1, with a cutoff of 520 eV, the Γ point alone, Gaussian smearing of 0.01 eV, a dipole correction, and no spin unless a note says so. A value is r²SCAN+rVV10's unless it names another method.", "vibrations": "Each method's force constants are from central differences of its forces, at ±0.03 Å, or ±0.015 Å for an H on C, N, O, F or another H. Only the atoms whose positions are listed move: the added and the reacting groups, some other groups whose bond to H the step stretches, shortens or turns, and some of the atoms that hold them. The others are held in place, and atoms that a translation of the slab relates share their constants.", "bands": "A band gathers nearby modes with one assignment, and gives their summed intensity and their mean wavenumber, weighted by the intensities of r²SCAN+rVV10's modes. Another method's modes, and those with every moving H replaced by D, are matched by overlap, and left out where that is poor. Modes under 300 cm⁻¹ aren't given, nor the slab's own, nor most that are dark because like groups move out of phase. A band's coupling is the kinetic energy that the held neighbours would have as free masses, as a share of its own. It's stated from 4%, where the band is less sure, and the band is left out from 8%, or from 30% for a ligand's own motion. Some that are given still lie among the slab's own phonons, and would mix with them.", "assignments": "Our code makes the assignments, by each bond's share of the potential energy and the bends' kinetic energies. Shares are rough for bends, and for bonds in a ring or a bridge, so a name with a share under half is unsure too. “On” lists a group's bonded neighbours, and a dash says nothing of a bond's order. Symmetric and antisymmetric compare a bridge's bonds to like atoms, and otherwise the like bonds of the atom that is named first. A skeletal bend changes the directions of the named atom's bonds to heavy atoms. Its share is scaled down above 1100 cm⁻¹, where such motion is mostly recoil. A group is called hydrogen-bonded if its H points towards a C, N, O or F within 2.2 Å, and weakly so within 2.6 Å. Those limits are 2.3 and 2.9 Å for a heavier chalcogen or halogen, and 1.8 and 2.05 Å for a hydride. A force constant is the Cartesian one between the bond's two atoms, along the bond, and not a valence one.", "intensities": "An intensity is the usual double-harmonic one, per mole of cells, for only the named directions of the field. The normal one is from the slope of the whole cell's dipole, so it includes the slab's screening, and is that for a field in the vacuum. That slope is found from the forces in fields of ±0.1 V/Å in PBEsol, and otherwise from the displacements. The in-plane one sums both directions, from PBEsol's Born charges by perturbation theory, with no dipole correction. These are rough on so few k-points, and what their sum misses zero by is taken off the slab's own heavy atoms. No in-plane one is given for a structure with spin, a gap under 0.5 eV or Born charges that failed our checks, where a band that looks weak may be strong for a field along the surface.", "anharmonicity": "“With anharmonicity” is an estimate for stretches of H, which takes each bond as a Morse oscillator whose exponent is from DFT's forces at ±0.06 Å, with one exponent for all of a carbon's H. It's rough for hydrogen-bonded groups."}, "known_errors": ["Against 27 measured bands of groups on oxides and nitrides, mostly as powders or films, r²SCAN+rVV10's wavenumbers (with anharmonicity for stretches of H, and otherwise harmonic) are a median 1.5% off, or 27 cm⁻¹, with 11 too high. 25 are within 6%, and the worst is 9% off. Of 24 differences of 20 cm⁻¹ or more between like bands, 19 have the right sign, and their median error is 60%. 2 more measured bands couldn't be matched with a calculated one. 1 hadn't finished, and couldn't turn the verdict. That missed our marks, which were a median of 2.5%, nine in ten within 6%, four signs in five, and differences to 50%.", "Intensities weren't checked on surfaces. In 21 measured bands of 8 small gases, r²SCAN+rVV10's are a median 18% off, and lie between 0.7 and 1.6 times the measured ones, which are themselves unsure by 10 to 20%.", "On 10 structures, letting one more shell of atoms move moved the bands above 1200 cm⁻¹ by a median of under 0.1% (at most 0.9%), and moved or split the lower ones by a median 0.7% (at most 7.4%). The former's intensities of over 10 km/mol changed by a median of under 1% (at most 87%).", "On 10 structures, a cutoff of 800 eV with finer grids (or on a metal a finer k-mesh and semicore shells) moved the bands above 1200 cm⁻¹ by a median 0.4% (at most 0.9%), and moved or split the lower ones by a median 0.2% (at most 2.1%). The former's intensities of over 10 km/mol changed by a median 3% (at most 25%).", "Wavenumbers are unscaled, and are for this one structure at rest, with its periodic images moving in phase. Overtones, Fermi resonances, line widths, temperature, other conformers and sites, and coupling to groups that are held are all left out."], "before_the_step": {"moving_atoms": "BSi₃H₄O₅", "modes_given": "17 of 39", "bands": [{"assignment": "O–H stretch of OH on B", "at": "O114", "modes": 1, "harmonic_per_cm": {"r²SCAN+rVV10": 3808, "rev-vdW-DF2": 3683, "PBEsol": 3706}, "with_anharmonicity_per_cm": 3624, "harmonic_with_D_per_cm": 2772, "bond_Å": {"r²SCAN+rVV10": 0.962, "rev-vdW-DF2": 0.973, "PBEsol": 0.973}, "force_constant_eV_per_Å2": 49.1}, {"assignment": "O–H stretch of OH on Si", "at": "O97", "modes": 1, "harmonic_per_cm": {"r²SCAN+rVV10": 3769, "rev-vdW-DF2": 3629, "PBEsol": 3655}, "with_anharmonicity_per_cm": 3579, "harmonic_with_D_per_cm": 2745, "bond_Å": {"r²SCAN+rVV10": 0.965, "rev-vdW-DF2": 0.976, "PBEsol": 0.976}, "force_constant_eV_per_Å2": 48.8}, {"assignment": "O–H stretch of weakly hydrogen-bonded OH on B", "at": "O111", "modes": 1, "harmonic_per_cm": {"r²SCAN+rVV10": 3730, "rev-vdW-DF2": 3599, "PBEsol": 3593}, "with_anharmonicity_per_cm": 3540, "harmonic_with_D_per_cm": 2715, "bond_Å": {"r²SCAN+rVV10": 0.967, "rev-vdW-DF2": 0.978, "PBEsol": 0.98}, "force_constant_eV_per_Å2": 47.1, "hydrogen_bond": "2.39 Å from H to O"}, {"assignment": "O–H stretch of hydrogen-bonded OH on Si", "at": "O103", "modes": 1, "harmonic_per_cm": {"r²SCAN+rVV10": 3595, "rev-vdW-DF2": 3467, "PBEsol": 3383}, "with_anharmonicity_per_cm": 3369, "harmonic_with_D_per_cm": 2621, "bond_Å": {"r²SCAN+rVV10": 0.97, "rev-vdW-DF2": 0.981, "PBEsol": 0.987}, "force_constant_eV_per_Å2": 44.6, "hydrogen_bond": "1.81 Å from H to O"}, {"assignment": "B–O stretch of O on B and Si", "at": "O98", "share_percent": 56, "mixed_with": "symmetric B–O stretch of OH on B (20%)", "modes": 1, "harmonic_per_cm": {"r²SCAN+rVV10": 1428, "rev-vdW-DF2": 1399, "PBEsol": 1416}, "harmonic_with_D_per_cm": 1410, "bond_Å": {"r²SCAN+rVV10": 1.356, "rev-vdW-DF2": 1.364, "PBEsol": 1.358}, "force_constant_eV_per_Å2": 29.8}, {"assignment": "antisymmetric B–O stretch of OH on B", "at": "O111 O114", "modes": 1, "harmonic_per_cm": {"r²SCAN+rVV10": 1368, "rev-vdW-DF2": 1338, "PBEsol": 1349}, "harmonic_with_D_per_cm": 1354, "bond_Å": {"r²SCAN+rVV10": 1.371, "rev-vdW-DF2": 1.38, "PBEsol": 1.378}, "force_constant_eV_per_Å2": 28.7}, {"assignment": "bend of OH on B", "at": "O111 O114", "share_percent": 36, "mixed_with": "Si–O stretch of O on B and Si (31%); B–O stretch of O on B and Si (16%)", "modes": 1, "harmonic_per_cm": {"r²SCAN+rVV10": 1102, "rev-vdW-DF2": 1070, "PBEsol": 1070}}, {"assignment": "bend of OH on B", "at": "O111 O114", "share_percent": 64, "mixed_with": "B–O stretch of OH on B (22%)", "modes": 1, "harmonic_per_cm": {"r²SCAN+rVV10": 1045, "rev-vdW-DF2": 1017, "PBEsol": 1019}}, {"assignment": "Si–O stretch of OH on Si", "at": "O103", "share_percent": 53, "mixed_with": "motion of the slab's own bonds (20%); bend of OH on Si (20%)", "modes": 1, "harmonic_per_cm": {"r²SCAN+rVV10": 1007, "rev-vdW-DF2": 985, "PBEsol": 1002}, "harmonic_with_D_per_cm": 973, "bond_Å": {"r²SCAN+rVV10": 1.609, "rev-vdW-DF2": 1.621, "PBEsol": 1.616}, "force_constant_eV_per_Å2": 29.5}, {"assignment": "bend of OH on B", "at": "O111", "share_percent": 37, "mixed_with": "symmetric B–O stretch of OH on B (30%)", "modes": 1, "harmonic_per_cm": {"r²SCAN+rVV10": 993, "rev-vdW-DF2": 967, "PBEsol": 968}}, {"assignment": "Si–O stretch of OH on Si", "at": "O97 O103", "share_percent": 45, "mixed_with": "bend of OH on Si (32%); motion of the slab's own bonds (19%)", "modes": 2, "harmonic_per_cm": {"r²SCAN+rVV10": 943, "rev-vdW-DF2": 922, "PBEsol": 934}, "range_per_cm": [940, 949], "bond_Å": {"r²SCAN+rVV10": 1.621, "rev-vdW-DF2": 1.633, "PBEsol": 1.628}, "force_constant_eV_per_Å2": 27.9}, {"assignment": "bend of OH on Si", "at": "O97", "share_percent": 49, "mixed_with": "Si–O stretch of OH on Si (32%); motion of the slab's own bonds (15%)", "modes": 1, "harmonic_per_cm": {"r²SCAN+rVV10": 884, "rev-vdW-DF2": 866, "PBEsol": 867}}, {"assignment": "symmetric B–O stretch of OH on B", "at": "O111 O114", "share_percent": 29, "mixed_with": "Si–O stretch of O on B and Si (29%); motion of the slab's own bonds (17%)", "coupling_percent": 7, "modes": 1, "harmonic_per_cm": {"r²SCAN+rVV10": 752, "rev-vdW-DF2": 730, "PBEsol": 733}, "bond_Å": {"r²SCAN+rVV10": 1.371, "rev-vdW-DF2": 1.38, "PBEsol": 1.378}, "force_constant_eV_per_Å2": 28.6}, {"assignment": "torsion of OH on B", "at": "O111", "share_percent": 44, "mixed_with": "torsion of OH on Si (43%)", "modes": 1, "harmonic_per_cm": {"r²SCAN+rVV10": 559, "rev-vdW-DF2": 544, "PBEsol": 573}, "normal_intensity_km_per_mol": {"r²SCAN+rVV10": 0.0, "rev-vdW-DF2": 0.2, "PBEsol": 0.0}}, {"assignment": "torsion of OH on B", "at": "O114", "share_percent": 52, "mixed_with": "skeletal bend at B on three O (18%)", "coupling_percent": 15, "modes": 2, "harmonic_per_cm": {"r²SCAN+rVV10": 502, "rev-vdW-DF2": 490, "PBEsol": 489}, "range_per_cm": [491, 511], "by_field_per_cm": {"normal": 498, "in_plane": 506}}], "strongest_left_out_for_their_coupling": ["skeletal bend at B on three O", "torsion of OH on Si"]}, "after_the_step": {"moving_atoms": "HfBSi₃C₆H₂₁N₃O₅", "modes_given": "74 of 120", "bands": [{"assignment": "O–H stretch of OH on B", "at": "O114", "modes": 1, "harmonic_per_cm": {"r²SCAN+rVV10": 3807, "rev-vdW-DF2": 3680}, "with_anharmonicity_per_cm": 3622, "harmonic_with_D_per_cm": 2771, "bond_Å": {"r²SCAN+rVV10": 0.962, "rev-vdW-DF2": 0.973}, "force_constant_eV_per_Å2": 49.1}, {"assignment": "O–H stretch of weakly hydrogen-bonded OH on Hf and Si", "at": "O97", "modes": 1, "harmonic_per_cm": {"r²SCAN+rVV10": 3588, "rev-vdW-DF2": 3472}, "with_anharmonicity_per_cm": 3384, "harmonic_with_D_per_cm": 2612, "bond_Å": {"r²SCAN+rVV10": 0.974, "rev-vdW-DF2": 0.985}, "force_constant_eV_per_Å2": 43.8, "hydrogen_bond": "2.28 Å from H to N"}, {"assignment": "O–H stretch of hydrogen-bonded OH on Si", "at": "O103", "modes": 1, "harmonic_per_cm": {"r²SCAN+rVV10": 3378, "rev-vdW-DF2": 3262}, "with_anharmonicity_per_cm": 3112, "harmonic_with_D_per_cm": 2465, "bond_Å": {"r²SCAN+rVV10": 0.98, "rev-vdW-DF2": 0.991}, "force_constant_eV_per_Å2": 39.6, "hydrogen_bond": "1.68 Å from H to O"}, {"assignment": "antisymmetric C–H stretch of CH₃ on N", "at": "C127 C129 C136 C138 C145 C147", "modes": 6, "harmonic_per_cm": {"r²SCAN+rVV10": 3053, "rev-vdW-DF2": 2974}, "range_per_cm": [3047, 3097], "with_anharmonicity_per_cm": 2923, "harmonic_with_D_per_cm": 2258, "normal_intensity_km_per_mol": {"r²SCAN+rVV10": 34, "rev-vdW-DF2": 28}, "bond_Å": {"r²SCAN+rVV10": 1.094, "rev-vdW-DF2": 1.102}, "force_constant_eV_per_Å2": 29.3}, {"assignment": "C–H stretch of CH₃ on N", "at": "C129", "modes": 1, "harmonic_per_cm": {"r²SCAN+rVV10": 3012, "rev-vdW-DF2": 2919}, "with_anharmonicity_per_cm": 2885, "harmonic_with_D_per_cm": 2226, "normal_intensity_km_per_mol": {"r²SCAN+rVV10": 3.5, "rev-vdW-DF2": 2.1}, "bond_Å": {"r²SCAN+rVV10": 1.099, "rev-vdW-DF2": 1.108}, "force_constant_eV_per_Å2": 28.1}, {"assignment": "antisymmetric C–H stretch of CH₃ on N", "at": "C127 C136 C138 C145 C147", "modes": 5, "harmonic_per_cm": {"r²SCAN+rVV10": 2988, "rev-vdW-DF2": 2902}, "range_per_cm": [2959, 3002], "with_anharmonicity_per_cm": 2859, "harmonic_with_D_per_cm": 2211, "normal_intensity_km_per_mol": {"r²SCAN+rVV10": 61, "rev-vdW-DF2": 62}, "bond_Å": {"r²SCAN+rVV10": 1.101, "rev-vdW-DF2": 1.11}, "force_constant_eV_per_Å2": 27.4}, {"assignment": "symmetric C–H stretch of CH₃ on N", "at": "C127 C129 C136 C138 C145 C147", "modes": 6, "harmonic_per_cm": {"r²SCAN+rVV10": 2939, "rev-vdW-DF2": 2858}, "range_per_cm": [2925, 2947], "with_anharmonicity_per_cm": 2810, "harmonic_with_D_per_cm": 2112, "normal_intensity_km_per_mol": {"r²SCAN+rVV10": 180, "rev-vdW-DF2": 180}, "bond_Å": {"r²SCAN+rVV10": 1.101, "rev-vdW-DF2": 1.11}, "force_constant_eV_per_Å2": 27.4}, {"assignment": "antisymmetric deformation of CH₃ on N", "at": "C127 C129 C136 C138 C145 C147", "mixed_with": "umbrella of CH₃ on N (6%)", "modes": 12, "harmonic_per_cm": {"r²SCAN+rVV10": 1482, "rev-vdW-DF2": 1438}, "range_per_cm": [1449, 1510], "harmonic_with_D_per_cm": 1064, "normal_intensity_km_per_mol": {"r²SCAN+rVV10": 23, "rev-vdW-DF2": 23}}, {"assignment": "umbrella of CH₃ on N", "at": "C127 C129 C136 C138 C145 C147", "mixed_with": "antisymmetric deformation of CH₃ on N (10%)", "modes": 6, "harmonic_per_cm": {"r²SCAN+rVV10": 1440, "rev-vdW-DF2": 1400}, "range_per_cm": [1420, 1456], "harmonic_with_D_per_cm": 1086, "normal_intensity_km_per_mol": {"r²SCAN+rVV10": 5.1, "rev-vdW-DF2": 3.8}}, {"assignment": "B–O stretch of O on B and Hf", "at": "O111", "share_percent": 43, "mixed_with": "B–O stretch of O on B and Si (32%)", "modes": 1, "harmonic_per_cm": {"r²SCAN+rVV10": 1375, "rev-vdW-DF2": 1345}, "harmonic_with_D_per_cm": 1363, "bond_Å": {"r²SCAN+rVV10": 1.348, "rev-vdW-DF2": 1.356}, "force_constant_eV_per_Å2": 28.7}, {"assignment": "B–O stretch of OH on B", "at": "O114", "share_percent": 44, "mixed_with": "B–O stretch of O on B and Si (23%)", "modes": 1, "harmonic_per_cm": {"r²SCAN+rVV10": 1313, "rev-vdW-DF2": 1278}, "harmonic_with_D_per_cm": 1308, "bond_Å": {"r²SCAN+rVV10": 1.384, "rev-vdW-DF2": 1.395}, "force_constant_eV_per_Å2": 25.9}, {"assignment": "rock of CH₃ on N", "at": "C127 C129 C136 C138 C145 C147", "share_percent": 67, "mixed_with": "antisymmetric deformation of CH₃ on N (15%)", "modes": 3, "harmonic_per_cm": {"r²SCAN+rVV10": 1274, "rev-vdW-DF2": 1236}, "range_per_cm": [1273, 1279], "normal_intensity_km_per_mol": {"r²SCAN+rVV10": 26, "rev-vdW-DF2": 28}}, {"assignment": "antisymmetric N–C stretch of CH₃ on N", "at": "C127 C129 C136 C138 C145 C147", "share_percent": 76, "modes": 3, "harmonic_per_cm": {"r²SCAN+rVV10": 1162, "rev-vdW-DF2": 1138}, "range_per_cm": [1156, 1168], "harmonic_with_D_per_cm": 1156, "bond_Å": {"r²SCAN+rVV10": 1.451, "rev-vdW-DF2": 1.456}, "force_constant_eV_per_Å2": 20.2}, {"assignment": "rock of CH₃ on N", "at": "C127 C129 C136 C138 C145 C147", "modes": 3, "harmonic_per_cm": {"r²SCAN+rVV10": 1151, "rev-vdW-DF2": 1117}, "harmonic_with_D_per_cm": 926, "normal_intensity_km_per_mol": {"r²SCAN+rVV10": 1.9, "rev-vdW-DF2": 2.9}}, {"assignment": "Si–O stretch of O on B and Si", "at": "O98", "share_percent": 27, "mixed_with": "bend of OH on Si (16%); bend of OH on B (16%)", "modes": 1, "harmonic_per_cm": {"r²SCAN+rVV10": 1096, "rev-vdW-DF2": 1071}, "bond_Å": {"r²SCAN+rVV10": 1.616, "rev-vdW-DF2": 1.628}, "force_constant_eV_per_Å2": 26.3}, {"assignment": "bend of OH on Si", "at": "O103", "share_percent": 50, "mixed_with": "bend of OH on B (24%)", "modes": 1, "harmonic_per_cm": {"r²SCAN+rVV10": 1088, "rev-vdW-DF2": 1061}}, {"assignment": "rock of CH₃ on N", "at": "C127 C129 C136 C138 C145 C147", "mixed_with": "antisymmetric N–C stretch of CH₃ on N (11%)", "modes": 6, "harmonic_per_cm": {"r²SCAN+rVV10": 1079, "rev-vdW-DF2": 1047}, "range_per_cm": [1073, 1101], "harmonic_with_D_per_cm": 830}, {"assignment": "bend of OH on B", "at": "O114", "share_percent": 31, "mixed_with": "B–O stretch of OH on B (23%)", "modes": 1, "harmonic_per_cm": {"r²SCAN+rVV10": 1057, "rev-vdW-DF2": 1029}, "normal_intensity_km_per_mol": {"r²SCAN+rVV10": 1.2, "rev-vdW-DF2": 2.7}}, {"assignment": "Si–O stretch of OH on Si", "at": "O103", "share_percent": 67, "modes": 1, "harmonic_per_cm": {"r²SCAN+rVV10": 977, "rev-vdW-DF2": 949}, "harmonic_with_D_per_cm": 977, "bond_Å": {"r²SCAN+rVV10": 1.608, "rev-vdW-DF2": 1.62}, "force_constant_eV_per_Å2": 29.4}, {"assignment": "symmetric N–C stretch of CH₃ on N", "at": "C127 C129 C136 C138 C145 C147", "share_percent": 67, "mixed_with": "rock of CH₃ on N (15%)", "modes": 3, "harmonic_per_cm": {"r²SCAN+rVV10": 968, "rev-vdW-DF2": 943}, "range_per_cm": [964, 991], "harmonic_with_D_per_cm": 833, "bond_Å": {"r²SCAN+rVV10": 1.451, "rev-vdW-DF2": 1.456}, "force_constant_eV_per_Å2": 20.1}, {"assignment": "bend of OH on Hf and Si", "at": "O97", "share_percent": 74, "modes": 1, "harmonic_per_cm": {"r²SCAN+rVV10": 938, "rev-vdW-DF2": 911}}, {"assignment": "Si–O stretch of OH on Hf and Si", "at": "O97", "share_percent": 71, "mixed_with": "motion of the slab's own bonds (19%)", "modes": 1, "harmonic_per_cm": {"r²SCAN+rVV10": 867, "rev-vdW-DF2": 836}, "harmonic_with_D_per_cm": 868, "bond_Å": {"r²SCAN+rVV10": 1.653, "rev-vdW-DF2": 1.665}, "force_constant_eV_per_Å2": 21.5}, {"assignment": "Si–O stretch of O on B and Si", "at": "O98", "share_percent": 36, "mixed_with": "B–O stretch of O on B and Si (15%)", "modes": 1, "harmonic_per_cm": {"r²SCAN+rVV10": 807, "rev-vdW-DF2": 780}, "harmonic_with_D_per_cm": 743, "bond_Å": {"r²SCAN+rVV10": 1.616, "rev-vdW-DF2": 1.628}, "force_constant_eV_per_Å2": 26.3}, {"assignment": "torsion of OH on Si", "at": "O103", "share_percent": 49, "mixed_with": "skeletal bend at B on three O (17%)", "coupling_percent": 5, "modes": 1, "harmonic_per_cm": {"r²SCAN+rVV10": 758, "rev-vdW-DF2": 735}}, {"assignment": "Hf–N stretch of N on two C and Hf", "at": "N128 N137 N146", "share_percent": 40, "mixed_with": "rock of CH₃ on N (34%); symmetric N–C stretch of CH₃ on N (16%)", "modes": 2, "harmonic_per_cm": {"r²SCAN+rVV10": 537, "rev-vdW-DF2": 523}, "range_per_cm": [537, 544], "harmonic_with_D_per_cm": 473, "bond_Å": {"r²SCAN+rVV10": 2.034, "rev-vdW-DF2": 2.041}, "force_constant_eV_per_Å2": 17.6}, {"assignment": "antisymmetric Hf–N stretch of N on two C and Hf", "at": "N137 N146", "share_percent": 36, "mixed_with": "rock of CH₃ on N (28%); bend of OH on Hf and Si (18%)", "modes": 1, "harmonic_per_cm": {"r²SCAN+rVV10": 534, "rev-vdW-DF2": 522}, "harmonic_with_D_per_cm": 467, "bond_Å": {"r²SCAN+rVV10": 2.035, "rev-vdW-DF2": 2.042}, "force_constant_eV_per_Å2": 17.5}, {"assignment": "bend of OH on Hf and Si", "at": "O97", "share_percent": 37, "mixed_with": "torsion of OH on B (27%)", "coupling_percent": 6, "modes": 1, "harmonic_per_cm": {"r²SCAN+rVV10": 519, "rev-vdW-DF2": 507}}, {"assignment": "torsion of OH on B", "at": "O114", "share_percent": 51, "mixed_with": "bend of OH on Hf and Si (26%)", "coupling_percent": 7, "modes": 1, "harmonic_per_cm": {"r²SCAN+rVV10": 501, "rev-vdW-DF2": 491}}, {"assignment": "torsion of CH₃ on N", "at": "C127 C145 C147", "share_percent": 40, "mixed_with": "skeletal bend at Hf on three N and two O (22%); rock of CH₃ on N (16%)", "coupling_percent": 6, "modes": 2, "harmonic_per_cm": {"r²SCAN+rVV10": 332, "rev-vdW-DF2": 320}, "range_per_cm": [329, 339], "harmonic_with_D_per_cm": 286}], "strongest_left_out_for_their_coupling": ["Hf–O stretch of O on B and Hf", "skeletal bend at B on three O", "Hf–N stretch of N on two C and Hf"]}, "difference_spectrum": {"about": "r²SCAN+rVV10's harmonic spectrum of the moving groups alone, after the step less before, for a field along the normal, with Gaussian lines 20 cm⁻¹ wide at half height. These are its largest peaks above 1130 cm⁻¹ that come from the bands given, each as the km/mol of one line of the same height. A band that only shifts makes a loss beside a gain, though one of the two can be too low or too weak to be listed. Gases aren't included. Nor are any groups that were held, whose intensities can change by as much or more, as an adsorbate screens or turns them.", "peaks": [{"per_cm": 3809, "mostly": "O–H stretch of OH on B"}, {"per_cm": 3730, "mostly": "O–H stretch of weakly hydrogen-bonded OH on B"}, {"per_cm": 3600, "mostly": "O–H stretch of hydrogen-bonded OH on Si"}, {"per_cm": 3583, "mostly": "O–H stretch of weakly hydrogen-bonded OH on Hf and Si"}, {"per_cm": 3378, "mostly": "O–H stretch of hydrogen-bonded OH on Si"}, {"per_cm": 3048, "gain": 30, "mostly": "antisymmetric C–H stretch of CH₃ on N"}, {"per_cm": 2991, "mostly": "antisymmetric C–H stretch of CH₃ on N"}, {"per_cm": 2938, "gain": 140, "mostly": "symmetric C–H stretch of CH₃ on N"}, {"per_cm": 1428, "mostly": "B–O stretch of O on B and Si"}, {"per_cm": 1375, "mostly": "B–O stretch of O on B and Hf"}, {"per_cm": 1313, "mostly": "B–O stretch of OH on B"}, {"per_cm": 1274, "mostly": "rock of CH₃ on N"}]}, "notes": ["PBEsol gives no values after the step. It relaxed to another structure than r²SCAN+rVV10's, in which H101–N137 formed, and O97–H101 parted."], "run_times": ["r²SCAN+rVV10 relaxation in VASP, after a rough warm-up in PBEsol, 2 runs (116 to 143 atoms): 1,184 to 2,638 s each on 32 vCPUs (AMD EPYC, Intel Xeon).", "r²SCAN+rVV10 force constants and dipole derivatives by finite differences in VASP, after a rough warm-up in PBEsol, 21 runs (116 to 143 atoms): 1,038 to 9,686 s each on 32 vCPUs (AMD EPYC, Intel Xeon).", "rev-vdW-DF2 relaxation in VASP, after a rough warm-up in PBEsol, 2 runs (116 to 143 atoms): 1,981 to 4,077 s each on 16 vCPUs (AMD EPYC).", "rev-vdW-DF2 force constants and dipole derivatives by finite differences in VASP, after a rough warm-up in PBEsol, 14 runs (116 to 143 atoms): 877 to 7,286 s each on 16 vCPUs (AMD EPYC, Intel Xeon).", "PBEsol relaxation in VASP, after a rough warm-up in PBEsol, 3 runs (116 to 143 atoms): 1,016 to 7,189 s each on 16 vCPUs (AMD EPYC, Intel Xeon).", "PBEsol force constants and dipole derivatives by finite differences in VASP, after a rough warm-up in PBEsol, 14 runs (116 to 143 atoms): 284 to 5,198 s each on 16 vCPUs (AMD EPYC, Intel Xeon).", "PBEsol Born charges by perturbation theory in VASP, after a rough warm-up in PBEsol, 2 runs (116 to 143 atoms): 2,400 to 16,035 s each on 16 vCPUs (AMD EPYC, Intel Xeon).", "PBEsol forces in two fields along the normal in VASP, after a rough warm-up in PBEsol, 2 runs (116 to 143 atoms): 315 to 331 s each on 16 vCPUs (AMD EPYC)."]}